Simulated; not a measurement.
{"material": "amorphous Ti₃₅Si₃₃Nb₃₂ oxide", "nominal_atomic_percent": {"Nb": 10.13, "O": 68.35, "Si": 10.44, "Ti": 11.08}, "how_its_cells_were_made": "The learned potential PET-MAD-S 1.6 cooled 6 melts of about 99 atoms (starting temperature 3900 to 4300 K) at 86 to 94 K/ps, with its pressure corrected to DFT's, to 45% of their starting temperature, and then to 300 K in a few ps. VASP, in r²SCAN+rVV10 without spin, then relaxed each glass's atoms and volume at 0 K. Springs kept the hot anions from pairing. So fast a quench leaves more disorder than a real glass has, and the composition may really crystallise or unmix.", "cell": "Number 5 of 6. One cell's values scatter about the glass's.", "atoms_in_the_cell": {"Nb": 10, "O": 69, "Si": 11, "Ti": 11}, "structure": {"method": "A learned potential's quench, last relaxed in r²SCAN+rVV10 by our DFT code.", "cubic_cell_side_angstrom": 11.22, "positions_angstrom": {"Nb": [[6.99, 10.55, 4.89], [2.66, 6.27, 11.06], [9.59, 0.76, 10.83], [7.15, 7.9, 8.87], [8.27, 6.77, 5.42], [8.1, 4.14, 9.99], [4.77, 2.33, 9.79], [5.28, 5.22, 8.71], [1.97, 9.25, 9.99], [10.03, 9.53, 5.63]], "O": [[3.89, 7.25, 1.57], [5.03, 5.58, 6.95], [8.07, 11.18, 3.15], [3.21, 1.44, 10.29], [11.22, 1.59, 0.19], [8.11, 0.73, 8.27], [2.73, 7.44, 9.22], [5.39, 0.73, 0.71], [5.59, 0.87, 8.93], [8.65, 6.68, 1.15], [2.75, 11.14, 5.28], [4.01, 10.41, 2.32], [0.53, 8.87, 5.19], [1.25, 5.65, 10.02], [9.16, 6.48, 3.76], [4.27, 5.61, 10.35], [7.04, 8.05, 10.78], [8.72, 5.05, 6.13], [6.76, 9.72, 8.56], [6.39, 7.77, 2.12], [1.35, 10.94, 10.41], [4.15, 6.62, 4.36], [10.64, 7.97, 2.19], [2.15, 5.2, 1.29], [7.45, 4.37, 0.51], [0.04, 0.17, 6.08], [5.14, 3.25, 0.2], [9.84, 9.97, 7.58], [4.06, 3.6, 8.67], [1.31, 9.97, 2.14], [6.48, 3.55, 9.07], [8.13, 8.98, 4.83], [1.5, 2.24, 5.39], [9.7, 4.99, 9.55], [9.72, 7.74, 6.21], [2.42, 1.21, 1.61], [10.25, 9.91, 3.64], [9.6, 2.67, 6.99], [3.33, 9.71, 8.67], [7.02, 7.44, 6.87], [5.17, 7.47, 8.79], [1.92, 0.96, 7.68], [9.49, 10.18, 10.18], [1.81, 8.0, 0.33], [10.16, 11.05, 1.39], [0.32, 8.75, 9.18], [10.67, 0.92, 8.91], [3.51, 9.75, 0.07], [7.98, 0.81, 0.64], [5.74, 0.23, 3.73], [7.09, 5.85, 9.14], [8.74, 0.03, 5.71], [1.4, 6.82, 3.26], [8.35, 9.25, 1.54], [10.52, 3.63, 4.77], [6.24, 0.05, 6.5], [6.66, 2.61, 2.33], [5.44, 9.21, 4.92], [0.94, 3.12, 9.28], [8.86, 2.49, 10.16], [5.47, 4.93, 2.22], [9.04, 7.9, 8.92], [1.48, 4.08, 3.49], [10.82, 5.33, 2.03], [11.17, 4.79, 7.12], [3.79, 8.04, 6.68], [0.23, 1.71, 3.16], [2.89, 8.83, 3.71], [6.56, 6.6, 4.48]], "Si": [[0.64, 2.9, 4.2], [6.67, 0.05, 8.06], [1.58, 0.76, 6.08], [1.15, 5.38, 2.57], [3.8, 8.2, 8.25], [9.82, 6.59, 2.27], [10.01, 4.05, 6.24], [6.16, 3.8, 1.34], [7.59, 7.91, 1.07], [10.01, 9.2, 8.99], [9.22, 10.24, 2.43]], "Ti": [[0.7, 0.66, 1.77], [9.64, 0.86, 7.24], [3.66, 0.27, 0.68], [5.14, 7.14, 5.74], [3.96, 10.21, 4.22], [5.23, 6.58, 2.86], [0.17, 4.67, 8.94], [3.03, 8.87, 1.77], [6.72, 0.86, 2.0], [1.23, 1.33, 9.31], [0.72, 8.6, 3.38]]}}, "density": {"method": "The volume that VASP's r²SCAN+rVV10 gave after the learned potential's quench.", "known_error": "It was 4% from the measured density (root mean square) in 45 oxide glasses and dense films.", "g_per_cm3": 3.37}, "thermal_conductivity": {"method": "Calculated by the harmonic theory of Allen and Feldman, in r²SCAN+rVV10 without spin, by our plane-wave PAW DFT code. That relaxed the cell's atoms again at its volume, to 0.003 eV/Å, and found its force constants by perturbation theory, at 500 eV and Γ. They were interpolated to 4×4×4 wavevectors, with the long-ranged forces of the Born charges. A mode's diffusivity sums its couplings to the others by the heat flux, and we gave that sum's delta function a Gaussian's standard deviation of 1.3 meV, which is four spacings of the lower half of the modes. The modes have Bose–Einstein statistics, and the structure is frozen at every temperature. Anharmonicity, the long free paths of sound waves, any electrons' heat and a film's interfaces are left out.", "known_error": "It usually reads low, and it failed its check on films. For about 55 bulk oxide glasses at room temperature, it gave a median 0.8 of the measured value, and 0.65 to 1.1 for eight in ten. About a quarter of those were measured as diffusivities, which we multiplied by our own heat capacities. For 19 oxide and nitride films the median was 0.8 too, but that range was 0.5 to 1.6, and it predicted the changes between one laboratory's films no better than assuming none. In–Zn and In–Ga–Zn oxides read 0.45 to 0.75, and no oxide of Hf or Zr could be checked. Other temperatures are nearly unchecked, and the cold values can be much lower still, as Si₃N₄'s was at 100 K.", "at_300_k_w_per_m_k": 0.858, "along_x_y_and_z_at_300_k_w_per_m_k": [0.851, 0.827, 0.895], "by_temperature_w_per_m_k": {"100 K": 0.43, "150 K": 0.594, "200 K": 0.71, "250 K": 0.795, "300 K": 0.858, "400 K": 0.941, "500 K": 0.992, "600 K": 1.02}}, "dielectric_response": {"method": "Perturbation theory in r²SCAN+rVV10 by our DFT code, on a shifted 2×2×2 mesh, with the ions' part from the harmonic modes at Γ. One soft mode can dominate that part in a cell.", "known_error": "These weren't themselves checked against measurements. In 356 oxide cells both constants were a median 2% above those of a method in VASP, whose static constant erred by about 25% against measured oxides. That one was 1.6 to 1.8 times too high for five of nine films with much La or Zr, and only 0.4 to 0.6 of the four highest measured constants, those of Nb₂O₅, SrTa₂O₆, LaLuO₃ and a bismuth borate.", "electronic_dielectric_constant": 3.75, "static_dielectric_constant": 16.2, "mean_born_charges_e": {"Nb": 5.84, "O": -2.24, "Si": 3.94, "Ti": 4.78}}, "run_times": ["r²SCAN+rVV10 relaxation, perturbation theory with a field and Allen–Feldman sums in our DFT code (101 atoms): 548 s on 16 vCPUs (AMD EPYC)."]}